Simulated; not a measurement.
{"film": "amorphous Ga₂O₃", "guest": "Rh", "method": "Plane-wave PAW DFT in our DFT code, at Γ, in fixed periodic cells with one added atom of the guest. Many starts were proposed by a learned potential, and r²SCAN found every structure here, with a cutoff of 330 eV, coarse grids and a held total spin. Energies are single points at those structures, with a free spin and the program's search for lower electronic states, in r²SCAN, r²SCAN+rVV10 and PBEsol at 570 eV, and in HSE06 and DD-PBE0 at 510 eV. (The cutoffs are smooth, and the program's warnings quote their upper ends, 10% higher.) Another method may prefer another site, spin or path than r²SCAN's. DD-PBE0 is PBE0 with 1/ε∞ of exact exchange, here 0.29. A full shell with a wide gap was tested for a magnetic state only in r²SCAN. There is no spin–orbit coupling, and no thermal or zero-point term. A cell's highest filled and lowest empty Kohn–Sham levels are given where they lie at the guest, shifted for its images, which can put them outside the gap.", "cells": "The film is modelled by 6 periodic cells, with no surface, which were chosen from 8 for a low energy and a wide gap. First the learned potential PET-MAD-S 1.6 quenched them from the melt at a median rate of about 50 K/ps, with springs to keep hot anions from pairing. r²SCAN, in an earlier build of our DFT code, then aged each by keeping whichever of over 100 local disturbances lowered it, and r²SCAN+rVV10 relaxed it to zero stress. This record uses 2 of them.", "check_against_measurements": "We found no measured energy of solution or charge level to check these against. Ten ions' bonds in silica, two silicate glasses and As₂Se₃ were a mean of 3.7% from those in X-ray absorption, and mostly too long, which missed our mark of 3%. The measured ions have compensating charges nearby, which these lack, and six are in a glass of another composition.", "known_errors": "Cells scatter by a median 0.14 eV, and in 10 trials another seed's first search moved the stablest energy by a mean of 0.15 eV (each about 6% of a typical one), and at worst by 0.65 eV. In cells four times as large, 9 energies at charge +1 moved by a mean of 0.02 eV (about 1%), 16 at +2 by 0.10 eV (2%), and 10 at higher charges by 0.25 eV (5%), and at worst by 0.53 eV. About a tenth of charged sites have a potential that is centred away from the guest, and can be further off. VASP's r²SCAN, at the same structures, differed from 21 energies of solution by a mean of 0.04 eV (1.5%). A search twice as hard found a site over 0.1 eV lower for 16 of 81 charges, and ended that much higher for 3. Real films have rarer and deeper sites, and other defects, than a few small cells do, and their density may differ.", "film_alone": {"atoms_in_a_cell": {"Ga": 42, "O": 63}, "density_g_per_cm3": 5.33, "r²SCAN_permittivity_at_Γ_as_a_median_of_three_cells": {"static": 11.27, "optical": 3.47}, "gap_at_Γ_eV": {"r²SCAN": 2.6, "r²SCAN+rVV10": 2.55, "PBEsol": 1.95, "HSE06": 3.78, "DD-PBE0": 4.93}}, "definitions": "An energy of solution is that of moving one atom from its own crystal (fcc Rh, relaxed in each semilocal method on a dense mesh), or from the vacuum, to the lowest site found in a cell. Any electrons go to or from the middle of that method's gap. A real contact sets another Fermi level, and each eV higher adds the charge × 1 eV, so a negative energy needn't mean that the metal dissolves. A charge is the whole cell's, and needn't be the guest's oxidation state. Its images are corrected by Kumagai and Oba's scheme. Charges from −1 to +3 were tried. A learned potential relaxed over 100 starts in a cell, in its voids and its bonds, and at each charge r²SCAN relaxed the lowest few and some others. In cell 1 r²SCAN also started from low sites found there for Fe, Mn and Au. In cell 2 r²SCAN also started from low sites found there for Ir, Mg and Au. The guest replaces no atom, so a slow reaction with the film could end lower. A charge has values only if r²SCAN leaves no loose electron, hole or spin in the film in at least half of the cells, though the film's own bonds may take up or give a pair of electrons. A level under 0 or over the gap lies in a band. Two of the film's atoms count as bonded up to 0.33 Å over their covalent radii's sum, unless both are Si, Ge, B or P and they share two or more N, O or C neighbours. A bond is listed as broken or made only if their distance also changes by over 0.5 Å, and a metal's contacts with metals, Si or Ge aren't listed.", "references'_moments_μB": {"the_free_atom": 3.0}, "methods_agree_on": {"the_sign_from_its_crystal": true, "the_sign_from_the_free_atom": true}, "doubts": ["Some of these results are doubtful; see the notes after them."], "notes_on_the_results": {"doubts": ["At charge −1 in cell 2, in r²SCAN, r²SCAN+rVV10, PBEsol, HSE06 and DD-PBE0, an electron lies in the film, away from the guest.", "At charge −1 in cell 2, the program questions the state or energy in HSE06 and DD-PBE0 (gap_may_close).", "At charge −1 in cell 2, a site that was lower only by the film's own settling was passed over.", "At charge −1, the cells' sites rank quite differently in PBEsol and DD-PBE0 than in r²SCAN, so the mean there is probably too high, and its levels unsure.", "At charge 0 in cell 2, in r²SCAN, r²SCAN+rVV10, PBEsol, HSE06 and DD-PBE0, an electron lies in the film, away from the guest.", "At charge 0 in cell 2, the program questions the state or energy in HSE06 and DD-PBE0 (gap_may_close).", "At charge 0 in cell 2, a site that was lower only by the film's own settling was passed over.", "At charge 0, the cells' sites rank quite differently in PBEsol and DD-PBE0 than in r²SCAN, so the mean there is probably too high, and its levels unsure.", "At charge +1 in cell 2, a site that was lower only by the film's own settling was passed over.", "At charge +3 in cell 2, a site that was lower only by the film's own settling was passed over."]}, "run_times": ["the guest's starting places, by geometry alone, 2 runs: 11 s each on 4 vCPUs (Intel Xeon).", "relaxations with a learned potential, and not DFT, 20 runs (106 atoms): 6 to 18 s each on one shared H100.", "relaxations at each charge, in r²SCAN at the searches' cutoff, in our DFT code (106 atoms): 242 s on one H100.", "relaxations at each charge, in r²SCAN at the searches' cutoff, in our DFT code, 12 runs (106 atoms): 287 to 2,440 s each on 4 vCPUs (AMD EPYC, AMD EPYC 9755).", "relaxations of the film with the guest taken out, in r²SCAN at the searches' cutoff, in our DFT code, 11 runs (105 atoms): 76 to 610 s each on 4 vCPUs (AMD EPYC, AMD EPYC 9755).", "single points in r²SCAN, with the search for lower states, in our DFT code, 11 runs (105 atoms): 47 to 241 s each on 8 vCPUs (AMD EPYC 9755).", "single points in r²SCAN, then r²SCAN+rVV10, then PBEsol, with the search for lower states, in our DFT code, 12 runs (105 to 106 atoms): 54 to 450 s each on 8 vCPUs (AMD EPYC, AMD EPYC 9755).", "single points in HSE06, then DD-PBE0, with the search for lower states, in our DFT code, 2 runs (105 atoms): 13 s each on one H200.", "single points in HSE06, then DD-PBE0, with the search for lower states, in our DFT code, 10 runs (106 atoms): 24 to 54 s each on one H100.", "relaxations at each charge, in r²SCAN at the searches' cutoff, in our DFT code (106 atoms): 2,878 s on 16 vCPUs (Intel Xeon 6975P-C).", "the free atom in r²SCAN, in our DFT code (1 atoms): 34 s on 8 vCPUs (AMD EPYC).", "the free atom in r²SCAN+rVV10, in our DFT code (1 atoms): 91 s on 8 vCPUs (Intel Xeon).", "the free atom in PBEsol, in our DFT code (1 atoms): 21 s on 8 vCPUs (AMD EPYC).", "the free atom in HSE06, in our DFT code (1 atoms): 59 s on 8 vCPUs (Intel Xeon).", "the free atom in DD-PBE0, in our DFT code (1 atoms): 55 s on 8 vCPUs (Intel Xeon).", "the guest's own crystal, relaxed in r²SCAN, in our DFT code (1 atoms): 12 s on 8 vCPUs (AMD EPYC).", "the guest's own crystal, relaxed in r²SCAN+rVV10, in our DFT code (1 atoms): 25 s on 8 vCPUs (Intel Xeon).", "the guest's own crystal, relaxed in PBEsol, in our DFT code (1 atoms): 13 s on 8 vCPUs (AMD EPYC)."]}